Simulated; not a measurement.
{"property": "core-level binding energies and their shifts (XPS)", "surface": "α-cristobalite SiO₂(101) with 4.9 single silanols per nm²", "species": "ethylenediamine (ethylenediamine), adsorbed whole. No atom of it is within bonding distance of the surface. It donates 1 hydrogen bond and accepts 2 hydrogen bonds.", "structure_from": "r²SCAN+rVV10 in our DFT code relaxed it, after a search with a learned potential. It's the lowest structure found in which the adsorbate stays whole, and its reactions, which may lead lower, weren't searched for. In that functional it lies at -1.16 eV from the clean slab and the free adsorbate.", "series": ["Core levels after adsorption of ethylenediamine on the metals, nitrides and oxides that meet in selective deposition, changing the surface"], "slab": "The slab was cut from the bulk crystal, with two sheets of tetrahedra. Its lowest layers are held at the bulk's places, and their cut bonds are capped with H. Its top was annealed with the learned potential PET-MAD-S 1.6, and r²SCAN+rVV10 then chose among several forms. Here its cell has 64 O, 32 Si, 24 H, 2 N and 2 C in all, on 1.63 nm², which makes 0.61 of the added species per nm².", "definition": "A binding energy is the energy that takes one electron out of that atom's core shell, with the other electrons relaxed and the nuclei held, as in the main line of an X-ray photoelectron spectrum (XPS). It counts from the clean face's vacuum level, with the substrate's own lines held where they are on the clean face, as spectra are aligned in practice. A measured spectrum counts from the sample's Fermi level, and so lies several eV lower, so it's the distances between the lines here, the substrate's included, that compare with one. A shift is this line less the other, so that a positive one is a higher binding energy. Its initial-state part is the change in the depth of the shell's Kohn–Sham level without a hole, and its final-state part is the rest, which is negative where the hole is better screened. Satellites, multiplets and vibrations are left out.", "method": "Plane-wave PAW DFT in VASP 6.6.1, in r²SCAN, HSE06 and PBEsol, all on that one structure, with a cutoff of 450 eV, real-space projectors, Gaussian smearing of 0.05 eV, the Γ point, and the Coulomb kernel cut off across the vacuum. The PAW files are O, Si_GW, H, N_GW and C. Each energy is the difference of two self-consistent total energies, with and without the hole (ΔSCF). The hole is spherical and has no spin, and the rest of the core is frozen. The runs have no spin. The electron leaves the slab. Our own classical correction turns the thin slab, with a hole in every cell, into a thick solid with one hole. It treats the hole as a charge in a layered dielectric (after Komsa and Pasquarello, Phys. Rev. Lett. 110, 095505, 2013), whose permittivity is the slab's own answer to a field in r²SCAN. With a hole the bands' fillings are held, with few or no empty bands, so VASP's warnings of too few bands and of their order are expected. The energy is minimised until a step gains under 3 meV, or for at most 16 steps (twice, if those still gain over 30), in PBEsol from the ground state's orbitals, and then in each other functional from the last one's. That aims at the state which grows out of the ground state, though where the hole pulls an empty level down, electrons can drift into it. Charges are Bader's, from critic2, and count the hole's own. They're only a rough guide to a shift, since a hole makes its atom's basin swell, and the border between two atoms of one element moves easily. So a species' gain of Bader electrons overstates what the hole draws from the slab, most of all where its atom is bonded to the surface. A bond here is a distance within about 0.4 Å of the sum of two covalent radii.", "scale": "The calculation gives only differences, so each functional is made to match one measured line of each element, which no shift depends on: N 1s at 405.52 eV in NH3 gas (as given by Jana and Herbert, 2023); C 1s at 290.84 eV in CH4 gas (as given by Wang and Chong, 2025); O 1s at 539.9 eV in H2O gas (as given by Ozaki et al., 2016); Si 2p3/2 at 107.1 eV in SiH4 gas (our estimate from the 107.3 eV that Ozaki et al., 2016 give for Si 2p, which we take for the doublet's centre).", "known_errors": "Our lab check was on OH, water and small molecules on oxides, half of them on TiO₂. r²SCAN missed 14 measured shifts between two lines of one element in one sample by 0.30 eV on average, or 11% of their mean size (HSE06 by 0.31 eV and PBEsol by 0.29 eV), and by 1.1 at most, and had the right sign in 14 of the 14 of 0.2 eV or more. It missed 4 distances between lines of unlike elements by 0.34 eV on average, or 0.16% (HSE06 by 0.26 eV and PBEsol by 0.53 eV), and by 0.5 at most. That met our own marks. It had no case like this one, with such a species on this sort of substrate, so these values' errors may be larger. On the molecules by which we chose the PAW files, r²SCAN's shifts differed on average from those of all-electron PySCF, whose whole core relaxes, by 0.04 eV for N (1%; 8 molecules; 0.02 eV in the final-state part alone), 0.05 eV for C (1%; 10 molecules; 0.03 eV in the final-state part alone), 0.03 eV for O (2%; 8 molecules; 0.05 eV in the final-state part alone) and 0.18 eV for Si (7%; 6 molecules; 0.11 eV in the final-state part alone). In tests on a few insulators and semiconductors, a line moved by 0.03 eV on average and 0.16 at most with the holes twice as far apart, at the same coverage (21 holes, in PBEsol); by 0.03 eV on average and 0.10 at most with a thicker slab (9 holes, in PBEsol); by 0.01 eV on average and 0.08 at most with a finer k-mesh (15 holes, in PBEsol); by 0.03 eV on average and 0.13 at most with a cutoff of 600 eV and exact projectors (9 holes, in r²SCAN). Between our thin slabs of one compound, the distance of the substrate's own lines from each other varies by up to about 0.4 eV (0.7 in SrTiO₃). No shift of a surface species from a free molecule was checked against measurements, and such a one also has the error of the face's vacuum level. The lines are for this coverage, and include the field of the species in the other cells. In three PBEsol tests outside metals, a quarter of the coverage moved a line by 0.14 to 0.37 eV, or 14 to 27% of the species' change to the vacuum level. A line also depends on its structure: bonds 0.02 Å shorter moved one molecule's Hf 4f by 0.22 eV.", "substrate": {"about": "Its own lines are of a hole on one atom near the clean slab's middle, which is only 4 Å under its outermost atoms, moved by their initial-state shifts to the mean of that element's atoms there.", "binding_energy_eV": {"Si 2p3/2": {"r²SCAN": 108.64, "HSE06": 108.69, "PBEsol": 108.4}, "O 1s": {"r²SCAN": 537.97, "HSE06": 537.95, "PBEsol": 537.94}}, "electronic_permittivity_in_the_slab's_middle_in_r²SCAN": 2.2, "change_of_the_vacuum_level_from_the_clean_face's_in_r²SCAN_eV": -0.83}, "lines": [{"line": "N 1s", "atom": "N1", "which_is": "N in ethylenediamine (which has no bond to the surface), bonded to 2 H and C", "atoms_like_it_with_itself": 1, "bond_lengths_ang": {"H": [1.01, 1.02], "C": [1.47]}, "hydrogen_bonds": ["accepted from O, 1.63 Å from the H", "donated to O, 2.10 Å from the H"], "height_over_the_clean_face's_outermost_heavy_atom_ang": 1.3, "binding_energy_eV": {"r²SCAN": 405.11, "HSE06": 405.13, "PBEsol": 405.13}, "shifts": [{"from": "free ethylenediamine's N bonded to 2 H and C (the mean of 2 such atoms, at 404.74 eV in r²SCAN, which lie from 404.51 to 404.97)", "eV": {"HSE06": 0.38, "PBEsol": 0.34}, "initial-state_part_in_r²SCAN_eV": 1.35, "final-state_part_in_r²SCAN_eV": -0.98}], "in_r²SCAN": {"bader_charge_without_and_with_the_hole_e": [-1.2, -1.23], "species'_gain_of_bader_electrons_with_the_hole": 0.12, "correction_for_the_hole's_images_already_included_eV": 2.22}}, {"line": "N 1s", "atom": "N2", "which_is": "N in ethylenediamine (which has no bond to the surface), bonded to 2 H and C", "atoms_like_it_with_itself": 1, "bond_lengths_ang": {"H": [1.01, 1.01], "C": [1.48]}, "hydrogen_bonds": ["accepted from O, 1.66 Å from the H"], "height_over_the_clean_face's_outermost_heavy_atom_ang": 1.8, "binding_energy_eV": {"r²SCAN": 405.85, "HSE06": 405.88, "PBEsol": 405.88}, "shifts": [{"from": "free ethylenediamine's N bonded to 2 H and C (the mean of 2 such atoms, at 404.74 eV in r²SCAN, which lie from 404.51 to 404.97)", "eV": {"HSE06": 1.13, "PBEsol": 1.1}, "initial-state_part_in_r²SCAN_eV": 1.93, "final-state_part_in_r²SCAN_eV": -0.82}], "in_r²SCAN": {"bader_charge_without_and_with_the_hole_e": [-1.18, -1.19], "species'_gain_of_bader_electrons_with_the_hole": 0.11, "correction_for_the_hole's_images_already_included_eV": 2.27}}, {"line": "C 1s", "atom": "C3", "which_is": "C in ethylenediamine (which has no bond to the surface), bonded to 2 H, N and C", "atoms_like_it_with_itself": 2, "bond_lengths_ang": {"H": [1.09, 1.09], "N": [1.47], "C": [1.53]}, "height_over_the_clean_face's_outermost_heavy_atom_ang": 2.5, "binding_energy_eV": {"r²SCAN": 291.9, "HSE06": 291.93, "PBEsol": 291.9}, "shifts": [{"from": "free ethylenediamine's C bonded to 2 H, N and C", "eV": {"r²SCAN": 0.54, "HSE06": 0.54, "PBEsol": 0.51}, "initial-state_part_in_r²SCAN_eV": 1.23, "final-state_part_in_r²SCAN_eV": -0.69}], "in_r²SCAN": {"bader_charge_without_and_with_the_hole_e": [-0.74], "species'_gain_of_bader_electrons_with_the_hole": 0.08, "range_of_the_like_atoms'_initial-state_shifts_from_this_one_eV": [0.0, 0.16], "correction_for_the_hole's_images_already_included_eV": 2.31}}], "agreement_of_the_functionals": {"shifts_whose_sign_they_agree_on": 3, "shifts_whose_sign_they_disagree_on": 0, "their_mean_span": "0.04 eV, or 5% of the shifts' mean size"}, "structure": {"about": "In Å, with z along the outward normal. The atoms with lines are numbered, and the rest of the species and the slab's nearest atoms follow.", "cell_ang": [[12.857, 0.0, 0.0], [-2.052, 12.692, 0.0], [0.0, 0.0, 22.0]], "atoms": ["N1 0.00 0.00 0.00", "N2 -0.11 -3.09 0.50", "C3 -0.41 -0.73 1.20", "C 0.34 -2.04 1.44", "H 0.64 -3.73 0.28", "H -0.85 -3.64 0.92", "H 0.21 -2.36 2.48", "H 1.40 -1.87 1.27", "H -0.27 -0.07 2.07", "H -1.49 -0.93 1.12", "H 0.95 0.33 0.11", "H 0.01 -0.64 -0.79", "H -1.04 1.06 -0.68", "H -0.86 -2.51 -0.87", "O -1.34 -2.02 -1.61", "O 1.13 -0.17 -3.04", "H 2.39 -2.73 -1.35", "O 2.34 -1.76 -1.30", "O -1.69 1.63 -1.21", "O 2.56 -5.04 -1.64", "Si 2.49 -1.00 -2.73", "Si -1.43 -2.64 -3.09", "Si -0.05 -0.15 -4.15", "H 3.47 -5.06 -1.32"]}, "run_times": ["the ground state of a slab in VASP, in PBEsol and then r²SCAN and then HSE06, with its answer to a field (124 atoms): 1,257 s on 16 vCPUs (AMD EPYC).", "a core hole of a slab in VASP, in PBEsol and then r²SCAN and then HSE06, 3 runs (124 atoms): 530 to 570 s each on 16 vCPUs (AMD EPYC, Intel Xeon)."]}